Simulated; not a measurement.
{"formula": "Be2PN3", "space_group": "Cmc2_1", "property": "point defect", "of": {"defect": "Li on Be's site"}, "method": {"name": "r²SCAN supercell at one k-point, searched from several starting structures in PBEsol, corrected for its size, and set against HSE06's band edges", "program": "VASP 6.6.1, with our DFT code for the band edges and the permittivity, and pydefect 0.10.1 for the correction", "known_error": "Twenty-four acceptors' levels were 0.26 eV from measured ones on average, and mostly too deep, and localised holes were up to 0.8 eV too deep; formation energies were 0.5 eV off for Schottky and Frenkel pairs, nearly all in halides, and a like calculation of neutral oxygen vacancies was 0.8 eV off."}, "notes": ["Charges from +1 to −1 were calculated, in a supercell of 96 atoms whose images lie 9.7 Å apart. There, at one mean-value k-point, away from Γ, VASP relaxed eight defect structures with PBEsol, and then, with r²SCAN, the best at each charge that the defect held. A relaxation stops, often at its first step in the second functional, once it is predicted to gain under 4 meV more in the first or 8 meV in the second, and that gain is counted. One that runs out of steps may have up to 50 meV left. The size correction (after Kumagai and Oba) uses a static permittivity of 8.3 to 9.4 by axis.", "The remaining notes are on the crystal's structure and ground state.", "The gap in r²SCAN is typically 20 to 30% too narrow, by our tests."], "caution": "Some of these results are doubtful; see the notes after them.", "structure": {"cell": {"a": 8.428, "b": 4.873, "c": 4.564}, "sites": [["Be", "8b", 0.1714, 0.1613, 0], ["P", "4a", 0, 0.3236, 0.484], ["N", "4a", 0, 0.3509, 0.8554], ["N", "8b", 0.16, 0.1733, 0.3794]], "relaxed_in": "r²SCAN", "starting_structure": "a calculated one, made by putting other elements into a structure from the Materials Project or the Crystallography Open Database and relaxing it with the learned potential PET-OMat"}, "values": {"host_band_gap_eV": 6.33, "stable_charges": [0, -1], "further_charges_may_be_stable": true, "transition_levels": [{"charges": "0/-1", "above_valence_band_eV": 1.37, "below_conduction_band_eV": 4.96, "kind": "hole localised at the defect"}], "formation_energy_with_fermi_level_at_valence_band_top_eV": {"0": 2.51, "-1": 3.88}, "formation_energy_with_fermi_level_in_mid_gap_eV": 0.71, "growth_for_these_energies": {"favours_the_defect": "most", "chemical_potentials_from_elements_at_0_K_eV": {"Li": -0.71, "Be": -1.42}, "in_equilibrium_with": ["N₂ gas at 1000 K and 1 bar", "solid LiPN₂ from the Materials Project", "solid Li₇PN₄ from the Materials Project"]}, "unpaired_electrons": {"0": 1, "-1": 0}, "capture_of_a_carrier": {"charge_before": 0, "captures": "electron", "zero_phonon_line_eV": 4.96, "relaxation_energy_eV": 0.84, "mean_phonon_energy_meV": 104, "huang_rhys_factor": 8.1, "classical_barrier_to_nonradiative_capture_eV": 5.05, "emission_peak_if_radiative_eV": 4.12, "emission_width_at_300_K_eV": 0.71}}, "ground_state": {"method": "r²SCAN", "program": "our DFT code", "energy_above_hull_meV_per_atom": 0, "magnetic_order": "none"}, "notes_on_the_results": {"notes": ["Aligned by the mean electrostatic potential, HSE06's valence-band top lies 0.71 eV below r²SCAN's, and its conduction-band bottom 0.08 eV above r²SCAN's, whose gap is 5.53 eV with the supercell's settings. Unless it is said below, a deep level stays put while those edges move, so its depth changes by that edge's shift.", "At the level (0/−1) the hole is localised on a single N (one with 2 Be, 1 Li and 1 P neighbours). Its energy is taken from the orbital that it empties, in the distorted cell with that orbital filled, since r²SCAN would spread it out, and moves with the valence-band top from r²SCAN to HSE06. It isn't known whether the defect can turn positive, since no starting structure put a second hole into the first one's distortion.", "At a charge of −1, it has 4 N at 1.87 to 1.96 Å, where Be had 4 N at 1.72 to 1.84 Å. At a charge of 0 the defect has the localised hole. 58% of its orbital is on one N, with 14% on another N nearby. The first N's bond to P, of 1.57 Å, lengthens by 0.06 Å, its 2 bonds to Be, of 1.67 Å, lengthen by 0.06 Å, and its bond to Li, of 1.87 Å, lengthens by 0.11 Å.", "At a charge of 0 the defect can capture an electron from the conduction-band bottom, which frees 4.96 eV. The atoms then move, by 0.8 amu^½ Å in mass-weighted distance, and give 0.84 eV to phonons, so the emission peaks at 4.12 eV. Of that relaxation, 0.24 eV is the correction for the cell's size, mostly for the ions' polarisation beyond it. The motion and its forces are only those within the cell. By the forces that set off that motion, the phonons' mean energy is 104 meV, and so the Huang–Rhys factor is 8.1. That makes the band 0.69 eV wide at half its height in the cold, and 0.71 eV at 300 K. The two states' parabolas cross 5.1 eV up, which is the classical barrier to capture without light. Any error in HSE06's gap passes into these energies. Stiff modes rule the phonons' mean energy, so the Huang–Rhys factor is a lower bound. The electron is taken from its band's edge, though by this method it first traps itself in this crystal, by perhaps 0.21 eV, which would lower the zero-phonon line by as much. In our tests in GaN, this method's emission peaks were 0.15 to 0.9 eV too low.", "These further numbers aren't settled. A state at a charge of +1 isn't counted, since this method can't put a further, loosely held hole on the same footing as the trapped first one. If it is counted, then by r²SCAN's own states, at +1, 0 and −1, without the trapped one, (+1/−1) lies 0.56 eV above the valence-band top. A carrier in a wide orbital is counted from its band edge there, and moves with it from r²SCAN to HSE06. The energy of so spread a hole depends on the cell. At its one k-point, the perfect crystal's highest filled level lies 0.22 eV below the valence-band top.", "N₂ is taken as no richer than at 1000 K and 1 bar, and all else is at 0 K. With the Fermi level less than 2.45 eV below the conduction-band bottom its energy is below zero, so it would form until it had pushed the Fermi level back.", "Only the nearest neighbours are listed, so longer bonds may be left out. HSE06 often makes so wide a gap too narrow, by a few tenths of an eV or, in the widest, by over 2 eV, so levels may lie further from one edge or both than is given, and one just inside the true gap may be missed. The edges' error also passes into the formation energies of charged states, and of those with a shallow or localised carrier."]}, "run_times": {"this_property": ["Our DFT code, r²SCAN single point (12 atoms, 90 k-points): 3 s on 4 vCPUs (AMD EPYC 9R45).", "Our DFT code, HSE06 single point with band energies (12 atoms, 64 k-points, bands at 4 k-points): 15 s on 16 vCPUs (AMD EPYC).", "Our DFT code, r²SCAN single point with band energies (12 atoms, 216 k-points, bands at 4 k-points): 4 s on 4 vCPUs (AMD EPYC 9R45).", "Our DFT code, r²SCAN DFPT Γ-point phonons, permittivity and Born charges with their ground state (12 atoms, 90 k-points, further k-points of its own for the field's response): 14 s on 16 vCPUs (AMD EPYC).", "pydefect, finite-size charge corrections, 16 runs: 2 to 3 s each on 4 vCPUs, summing to 33 s.", "Its runs, timed or not, include those on the perfect crystal, and any on an element, but not those behind its hull of competing phases."]}}